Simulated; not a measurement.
{"formula": "Cu6ScO8", "space_group": "Fm-3m", "property": "magnetic moments under pressure", "method": {"name": "r²SCAN, from cells of slightly less and more volume with the shape and atoms relaxed, at 0 K", "program": "dft", "known_error": "In our tests of r²SCAN on three strongly magnetic metals, the net moment's fall with pressure was within 12% of the measured one in two of them, but three times too small in YFe₂, and in 29 crystals whose d ln m/d ln V was 1 or more, another meta-GGA found no magnetic order in half, and typically differed by a factor of two in the rest."}, "notes": ["The remaining notes are on the crystal's structure and ground state.", "Without a U, r²SCAN can turn an insulating oxide or halide with moments into a metal.", "r²SCAN can give a metal moments that are too large, or that the real one lacks, and can choose the wrong order."], "caution": "The crystal's structure or ground state is in some doubt; see the notes after the results.", "structure": {"cell": {"a": 9.092}, "sites": [["Cu", "24d", 0, 0.25, 0.25], ["Sc", "4a", 0, 0, 0], ["O", "32f", 0.1407, 0.1407, 0.1407]], "relaxed_in": "r²SCAN", "starting_structure": "a calculated one, made by putting other elements into a structure from the Materials Project or the Crystallography Open Database and relaxing it with the learned potential PET-OMat"}, "values": {"log_moment_slope_with_log_volume": 0.46, "hydrostatic_bulk_modulus_GPa": 152}, "ground_state": {"method": "r²SCAN", "program": "dft", "energy_above_hull_meV_per_atom": 18, "magnetic_order": "ferrimagnetic"}, "notes_on_the_results": {"notes": ["With 2% less and more volume (steps of 0.02 in ln V), and the shape and atoms relaxed, in the same magnetic order, the pressure changes by +3.18 and −2.91 GPa, which is a bulk modulus of 152 GPa.", "The integral of the spin density's size, which is 0.25 μB per atom, changes by −0.94% when squeezed and by +0.90% when stretched, so d ln m/d ln V is 0.46. The net moment changes by −0.004 and +0.005 μB per formula unit.", "The remaining notes are on the crystal's structure and ground state.", "In its magnetic order, a distortion strains the crystal by up to 0.3% and shifts atoms by up to 0.03 Å, which is averaged out in the structure that is given."]}, "run_times": {"this_property": ["r²SCAN relaxation in a fixed cell, 7 runs (15 atoms, 8×8×8 k-mesh, spin-polarised): from 34 s (1 step) to 2.4 min (5 steps) on 16 vCPUs (AMD EPYC), summing to 9.2 min."]}}